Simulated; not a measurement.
{"formula": "BiInF4", "space_group": "I4_1/amd", "property": "lattice thermal conductivity", "of": {"temperature_K": 300}, "method": {"name": "harmonic phonons by finite displacements in r²SCAN", "program": "Our DFT code for the forces and phonopy 4.13 for the interpolation, with our own scripts for the force constants and sums", "known_error": "In our tests of r²SCAN, 11 of 136 crystals with a measured structure had an imaginary mode, and in 7 crystals whose lowest mode was at 20i to 73i cm⁻¹, VASP's lay within 9 cm⁻¹ of it."}, "notes": ["The vibrations are calculated without spin–orbit coupling, which can shift them with such heavy atoms.", "The remaining notes are on the crystal's structure and ground state.", "Without spin–orbit coupling, the gap in r²SCAN of a compound of Pb, Bi or Po can be far wider than the real one, as it is in PbTe and Bi₂Te₃.", "With spin–orbit coupling a gap in r²SCAN is usually too narrow, so it needn't be nearer the real one than the gap without."], "caution": "Some of these results are doubtful; see the notes after them.", "structure": {"origin_choice": 2, "cell": {"a": 6.113, "c": 11.051}, "sites": [["Bi", "4a", 0, 0.75, 0.125], ["In", "4b", 0, 0.25, 0.375], ["F", "16f", 0.2036, 0, 0]], "relaxed_in": "r²SCAN", "starting_structure": "a calculated one from the Alexandria database"}, "values": {"conductivity_W_per_m_K": null}, "ground_state": {"method": "r²SCAN", "program": "our DFT code", "energy_above_hull_meV_per_atom": 205, "magnetic_order": "none"}, "notes_on_the_results": {"notes": ["No conductivity was calculated, since the Boltzmann equation needs every phonon to be real.", "There are imaginary modes at 4 of the 4 wavevectors that were calculated. The lowest calculated mode is 139i cm⁻¹ at Γ. It has 90% of its kinetic energy on F. F moves furthest. So the crystal would distort at 0 K, unless zero-point motion prevents it. Heat can make such a structure stable, which harmonic phonons can't show."]}, "run_times": {"this_property": ["Our DFT code, r²SCAN single point (12 atoms, 128 k-points): 17 s on 4 vCPUs (Intel Xeon).", "Our DFT code, r²SCAN single point, 26 runs: from 9 s (12 atoms, 128 k-points) to 39 s (24 atoms, 64 k-points) on 16 vCPUs (Intel Xeon), summing to 9.0 min.", "Our DFT code, r²SCAN DFPT permittivity and Born charges with their ground state (12 atoms, 75 k-points, further k-points of its own for the field's response): 14 s on 16 vCPUs (Intel Xeon).", "phonopy, phonon spectrum and thermal properties from given force constants (12 atoms): 6 s on 4 vCPUs (Intel Xeon).", "phonopy, phonon density of states from given force constants (12 atoms): 3 s on 4 vCPUs (Intel Xeon).", "Together these used 2.5 vCPU-hours."]}}